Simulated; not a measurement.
{"formula": "BaC2O4", "space_group": "P-1", "property": "relaxed structure and formation energy", "method": {"name": "r²SCAN", "program": "dft", "known_error": "On oxides and halides in our tests, it missed measured formation enthalpies by 0.07 eV per atom and volumes by 1% on average. Its competing phases and elements may have used any of our builds. Put on one zero, their energies agreed within 0.13 meV per atom in nine of ten, but about one magnetic run in fifty ended in another state."}, "notes": ["The hull is built from a list of measured and predicted phases of these elements, in the same method. Most of those were relaxed by a learned potential and then loosely by DFT, which in a few left the potential's cell as it was.", "A label such as C1 counts that element's sites, in the structure's order.", "The formation energy is relative to bcc Ba, graphite and O₂ molecules.", "The gap in r²SCAN is typically 20 to 30% too narrow, by our tests."], "values": {"formation_energy_eV_per_atom": -1.966, "energy_above_hull_meV_per_atom": 77, "cohesive_energy_eV_per_atom": 6.06, "band_gap_eV": 3.61, "gap_is_direct": false, "least_direct_gap_eV": 3.72, "density_g_per_cm3": 3.92, "volume_Å3_per_atom": 13.65, "magnetic_order": "none", "dimensions_of_bonding": 3, "is_polar": false, "nearest_neighbours_Å": {"C–O": 1.25, "Ba–O": 2.73}, "neighbours": {"Ba": "10 O at 2.73 to 3.27 Å [1 more O at 3.57 Å]", "C1 and C2": "2 O at 1.25 to 1.26 Å (125 to 127° apart) and 1 C at 1.56 to 1.58 Å", "O1 and O3": "1 C at 1.25 Å and 2 Ba at 2.73 to 2.86 Å", "O2": "1 C at 1.26 Å and 3 Ba (1 at 2.80, 1 at 2.84 and 1 at 3.08 Å)", "O4": "1 C at 1.26 Å and 3 Ba (2 at 2.81 and 1 at 3.27 Å)"}, "shortest_distances_of_other_pairs_Å": {"Ba–C": 3.33}, "lowest_mixture_of_other_formulas": [{"formula": "BaCO3", "space_group": "Pnma", "share_of_atoms": 0.714, "formation_energy_eV_per_atom": -2.45, "structure_is_from": "the Materials Project"}, {"formula": "CO2", "space_group": "Pa-3", "share_of_atoms": 0.214, "formation_energy_eV_per_atom": -1.365, "structure_is_from": "the Materials Project"}, {"formula": "C", "share_of_atoms": 0.071}], "energy_above_that_mixture_meV_per_atom": 77}, "structure": {"cell": {"a": 4.4, "b": 5.183, "c": 8.487, "alpha": 98.11, "beta": 92.24, "gamma": 93.36}, "sites": [["Ba", "2i", 0.1925, 0.9736, 0.2664], ["C", "2i", 0.3689, 0.4917, 0.56], ["C", "2i", 0.374, 0.3994, 0.021], ["O", "2i", 0.2312, 0.4611, 0.1443], ["O", "2i", 0.269, 0.2649, 0.5764], ["O", "2i", 0.2842, 0.7031, 0.6283], ["O", "2i", 0.3329, 0.1857, 0.9299]], "relaxed_in": "r²SCAN", "before_relaxation": {"source": "a calculated one from the Open Quantum Materials Database", "space_group": "P-1", "cell": {"a": 5.063, "b": 8.555, "c": 8.865, "alpha": 91.31, "beta": 98.46, "gamma": 93.1}, "sites": [["Ba", "2i", 0.0162, 0.4056, 0.2366], ["Ba", "2i", 0.0417, 0.9154, 0.2366], ["C", "2i", 0.3721, 0.1792, 0.5239], ["C", "2i", 0.4149, 0.6925, 0.5071], ["C", "2i", 0.465, 0.1916, 0.0501], ["C", "2i", 0.496, 0.3219, 0.931], ["O", "2i", 0.1497, 0.1696, 0.4355], ["O", "2i", 0.2131, 0.6669, 0.4053], ["O", "2i", 0.2253, 0.1488, 0.0647], ["O", "2i", 0.2746, 0.6082, 0.0597], ["O", "2i", 0.2923, 0.3454, 0.836], ["O", "2i", 0.325, 0.8589, 0.8788], ["O", "2i", 0.4307, 0.0924, 0.6361], ["O", "2i", 0.4551, 0.6243, 0.6329]]}}, "notes_on_the_results": {"notes": ["DFT reaches this structure both by itself and after a learned potential has taken the relaxation's first steps. No distortion of lower symmetry was looked for, except any that an order of spins or orbitals brings, so the crystal may be unstable against one.", "The crystal's relaxation began in space group P-1 with 28 atoms in the primitive cell, and ended within 0.03 Å of a smaller cell in that group.", "Through its 10 O, Ba shares faces with 2 Ba, edges with 4 Ba, and corners with 2 Ba. That count leaves out C.", "Another structure of this formula, one from the Materials Project in space group P-1 too, is level with the crystal, and its volume is about 5% larger.", "Another structure of this formula, one from the Materials Project in space group P2_12_12_1, lies 11 meV per atom above the crystal.", "No moments survive from a start with parallel spins.", "The band gap is indirect, from a point near k = (−0.42, 0.18, 0.35) to the zone-boundary point k = (0, 0.5, 0). The least direct gap lies at the zone-boundary point k = (0.5, 0, 0). Here k is in the reciprocal axes of the conventional cell."]}, "run_times": {"relaxation_and_ground_state": ["The learned potential PET-MAD, first guess at the structure, which DFT may not use (28 atoms): 22 s on 4 vCPUs (AMD EPYC).", "r²SCAN single point, 4 runs: from 7 s (14 atoms, 60 k-points, spin-polarised) to 13 s (28 atoms, 32 k-points, spin-polarised) on 16 vCPUs (AMD EPYC), summing to 41 s.", "r²SCAN relaxation, 4 runs: from 6 s (14 atoms, 60 k-points, 2 steps) to 19 s (28 atoms, 112 k-points, 2 steps) on 16 vCPUs (AMD EPYC), summing to 55 s.", "r²SCAN single point with band energies, 2 runs (14 atoms, 60 k-points): 6 s (bands at 74 k-points) and 13 s (bands at 174 k-points) on 16 vCPUs (AMD EPYC).", "Together these used 32 vCPU-minutes."]}}